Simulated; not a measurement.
{"material": "Be(0001) on YF₃(010) (β-YF₃ structure)", "family": "metal films on oxides and halides", "design": {"metal": "Be(0001)", "substrate": "YF3(010)"}, "interface": "Be(0001) on YF₃(010) (β-YF₃ structure)", "metal_structure": "hcp", "model": "A clean film on a clean face, at 0 K. It is strained to a common cell with at least six of its atoms to a layer, and never to a smaller one or a multiple of that, even where the two lattices match, so it usually meets the face at many different sites. The work of adhesion is the work to part them, or twice the metal's surface energy if that is less. The contact angle follows from it by the Young–Dupré equation.", "method": "r²SCAN+rVV10 with PAW at 450 eV, in the DFT code. The learned potential PET-MAD searched for the face's reconstruction and the film's placing, and DFT relaxed the lowest that it found, with the ceramic's lower half held and the film's outer layers rigid. There is no dipole correction. Each material's crystal and surface energy, and an insulator's band edges, were calculated once beforehand, and aren't among this design's timed runs.", "check_against_measurements": {"summary": "The work of adhesion was compared with published wetting, mostly read at second hand (Harding 1970, Ogino 1973, Li 1992, Gladkikh 2015, and others). Nearly all is of liquid drops, whose works were divided by 0.78, the median ratio of the liquids' measured tensions to the calculated surface energies. On 46 pairs, changes were 0.73 J/m² off, against 0.84 for predicting none, but changes of substrate alone were no better than predicting none, and Fe, Co and Ni on silica came out about 1 J/m² too low. So the least change is supported only for a change of metal. A single contact angle, fitted to all pairs, does better, at 0.60. Pairs that reacted in the laboratory were left out, though some are allowed here, such as Ti on MgO. The angle was not scored, and the height and the barrier are unchecked. Three pairs that were found later, on Y₂O₃ and BaTiO₃, were missed by 0.4 to 0.6 J/m², and leave those figures nearly as they are. Only 16 of the listed crystals were compared, so the rest are unchecked, as are films of Sb, Bi and compounds.", "properties": {"work of adhesion": {"bar": "missed, with an error in a change of 0.73 J/m² where at most 0.45 was allowed, and 73% of signs right where 80% were needed", "least_change_taken_as_resolved": "0.8 J/m²"}}, "failed": {"a work of adhesion's change between two substrates": "an error in a change of 0.68 J/m², against a bar of 0.45 and 0.60 for predicting no change"}}, "work_of_adhesion_J_per_m2": 0.3, "work_to_part_J_per_m2": 0.3, "work_to_part_before_sides_relax_J_per_m2": 0.71, "work_to_part_by_PET_MAD_J_per_m2": 0.16, "given_back_as_sides_relax_J_per_m2": {"film": 0.3, "ceramic": 0.11}, "contact_angle_degrees": 148, "metal_surface_energy_J_per_m2": 1.99, "ceramic_surface_energy_mean_of_both_faces_J_per_m2": 0.81, "first_layer_above_highest_ceramic_atom_angstrom": 2.21, "first_layer_to_nearest_ceramic_atom": {"Be–F": {"least_angstrom": 1.67, "mean_angstrom": 2.86, "film_atoms": 19, "film_atoms_near_the_least": 3, "near_means_within_angstrom": 0.35}, "Be–Y": {"least_angstrom": 3.47, "mean_angstrom": 3.87, "film_atoms": 19, "film_atoms_near_the_least": 7, "near_means_within_angstrom": 0.35}}, "in_the_top_angstrom_of_a_cell_of_the_bare_face": "2 F", "area_angstrom2": 83.0, "film_principal_strains": [0.0509, -0.0603], "angle_as_laid_between_film_shortest_in_plane_bond_and_face_shortest_repeat_degrees": 8.3, "k_mesh": [3, 3, 1], "electron_barrier_with_HSE06_edges_eV": 3.67, "ceramic_HSE06_gap_on_its_mesh_eV": 10.32, "barrier_range_over_the_middle_atoms_eV": 0.16, "barrier_definition": "The bulk's HSE06 conduction edge, lined up on the electrostatic potential at the slab's middle atoms, less the slab's r²SCAN+rVV10 Fermi level. The range is the span of those atoms' line-ups. That span is between single sites of a thin, relaxed slab, and isn't the mean's error. In 173 test designs the innermost atoms alone moved the mean by at most about 0.25 eV.", "bulk_HSE06_and_r2SCAN_edges_seconds_on_16_CPUs": 31, "crystals": ["YF₃ is indexed in Pnma, with a = 6.364 Å, b = 6.838 Å, c = 4.347 Å, as DFT relaxed it. It started from the Crystallography Open Database's entry 4124705, which PET-MAD relaxed first."], "structure_relaxed_by_PET_MAD": {"cell_angstrom": [[4.347, 6.364, 0.0], [-8.694, 6.364, 0.0], [0.0, 0.0, 31.654]], "elements": ["F", "F", "F", "F", "F", "F", "Y", "Y", "Y", "Y", "Y", "Y", "F", "F", "F", "F", "F", "F", "F", "F", "F", "F", "F", "F", "F", "F", "F", "F", "F", "F", "Y", "Y", "Y", "Y", "Y", "Y", "F", "F", "F", "F", "F", "F", "F", "F", "F", "F", "F", "F", "F", "F", "F", "F", "F", "F", "Y", "Y", "Y", "Y", "Y", "Y", "F", "F", "F", "F", "F", "F", "F", "F", "F", "F", "F", "F", "F", "F", "F", "F", "F", "F", "Y", "Y", "Y", "Y", "Y", "Y", "F", "F", "F", "F", "F", "F", "F", "F", "F", "F", "F", "F", "Be", "Be", "Be", "Be", "Be", "Be", "Be", "Be", "Be", "Be", "Be", "Be", "Be", "Be", "Be", "Be", "Be", "Be", "Be", "Be", "Be", "Be", "Be", "Be", "Be", "Be", "Be", "Be", "Be", "Be", "Be", "Be", "Be", "Be", "Be", "Be", "Be", "Be", "Be", "Be", "Be", "Be", "Be", "Be", "Be", "Be", "Be", "Be", "Be", "Be", "Be", "Be", "Be", "Be", "Be", "Be", "Be", "Be", "Be", "Be", "Be", "Be", "Be", "Be", "Be", "Be", "Be", "Be", "Be", "Be", "Be", "Be", "Be", "Be", "Be", "Be"], "positions_angstrom": [[-0.607, 7.376, 5.5], [-4.954, 7.376, 5.5], [-0.607, 1.011, 5.5], [-1.57, 10.558, 5.5], [2.777, 4.194, 5.5], [-1.57, 4.194, 5.5], [-4.697, 5.563, 6.757], [-4.697, 11.927, 6.757], [-0.35, 5.563, 6.757], [-1.827, 8.745, 6.757], [-6.174, 8.745, 6.757], [-1.827, 2.38, 6.757], [-3.895, 9.683, 6.714], [0.452, 3.318, 6.714], [-3.895, 3.318, 6.714], [-2.629, 6.5, 6.714], [-6.976, 6.5, 6.714], [1.718, 6.5, 6.714], [-1.617, 10.6, 8.074], [2.73, 4.236, 8.074], [-1.617, 4.236, 8.074], [-0.559, 7.418, 8.074], [-4.906, 7.418, 8.074], [-0.559, 1.054, 8.074], [-2.703, 8.503, 8.891], [-7.05, 8.503, 8.891], [-2.703, 2.139, 8.891], [-3.82, 11.685, 8.892], [0.527, 5.321, 8.892], [-3.82, 5.321, 8.892], [-4.066, 7.196, 10.19], [0.281, 0.831, 10.19], [0.281, 7.196, 10.19], [-2.457, 10.378, 10.19], [1.89, 4.013, 10.19], [-2.456, 4.013, 10.19], [-0.378, 9.407, 10.198], [-4.725, 9.407, 10.198], [-0.378, 3.042, 10.198], [-6.144, 6.225, 10.198], [2.55, 6.225, 10.198], [-1.797, 6.225, 10.198], [-3.833, 11.672, 11.468], [0.514, 5.308, 11.468], [-3.833, 5.308, 11.468], [-2.687, 8.49, 11.468], [-7.034, 8.49, 11.468], [-2.687, 2.126, 11.468], [-0.495, 7.413, 12.395], [-4.848, 7.411, 12.382], [-0.497, 1.042, 12.392], [-1.673, 10.588, 12.394], [2.69, 4.231, 12.384], [-1.673, 4.231, 12.386], [-4.607, 5.508, 13.612], [-4.594, 11.871, 13.627], [-0.256, 5.504, 13.626], [-1.91, 8.683, 13.631], [-6.254, 8.691, 13.602], [-1.914, 2.326, 13.613], [-3.963, 9.664, 13.67], [0.377, 3.303, 13.643], [-3.986, 3.298, 13.663], [-2.54, 6.486, 13.648], [-6.88, 6.472, 13.67], [1.809, 6.47, 13.664], [-1.66, 10.575, 14.978], [2.722, 4.204, 14.954], [-1.628, 4.204, 14.959], [-0.533, 7.371, 14.977], [-4.86, 7.411, 14.961], [-0.534, 1.02, 14.968], [-2.696, 8.474, 15.863], [-7.07, 8.485, 15.742], [-2.722, 2.107, 15.769], [-3.834, 11.667, 15.878], [0.56, 5.294, 15.846], [-3.785, 5.308, 15.754], [-4.081, 7.145, 17.078], [0.269, 0.874, 17.08], [0.317, 7.176, 17.089], [-2.429, 10.377, 17.09], [1.936, 3.96, 17.055], [-2.472, 3.99, 17.076], [-0.428, 9.358, 17.148], [-4.666, 9.452, 17.207], [-0.385, 3.067, 17.15], [-6.126, 6.209, 17.099], [2.587, 6.181, 17.214], [-1.737, 6.206, 17.203], [-3.73, 11.787, 18.484], [0.534, 5.221, 18.433], [-3.878, 5.274, 18.237], [-2.682, 8.453, 18.439], [-6.967, 8.47, 18.22], [-2.662, 2.122, 18.267], [2.569, 11.069, 20.74], [1.904, 9.061, 20.672], [1.214, 7.013, 20.79], [4.849, 11.413, 20.043], [0.999, 12.758, 20.766], [0.282, 10.702, 20.717], [-0.395, 8.701, 20.737], [3.244, 13.062, 20.721], [-0.639, 14.392, 20.744], [-1.325, 12.398, 20.713], [-1.97, 10.35, 20.769], [1.65, 14.755, 20.057], [-2.215, 16.087, 20.725], [-2.913, 14.015, 20.734], [-3.617, 11.997, 20.114], [-4.297, 10.018, 20.788], [-4.504, 15.751, 20.749], [-5.207, 13.719, 20.737], [-5.92, 11.738, 20.726], [2.203, 12.306, 22.571], [1.505, 10.298, 22.562], [0.821, 8.285, 22.545], [4.456, 12.647, 22.571], [0.572, 13.988, 22.583], [-0.1, 11.973, 22.53], [-0.787, 9.956, 22.577], [-1.499, 7.954, 22.527], [-1.005, 15.647, 22.565], [-1.701, 13.635, 22.568], [-2.408, 11.636, 22.522], [-3.079, 9.633, 22.579], [-2.643, 17.337, 22.537], [-3.296, 15.309, 22.54], [-4.0, 13.308, 22.583], [-4.701, 11.297, 22.543], [3.774, 10.628, 22.577], [3.113, 8.617, 22.543], [-6.266, 12.966, 22.577], [2.56, 11.051, 24.369], [1.874, 9.042, 24.369], [1.188, 7.032, 24.369], [4.848, 11.386, 24.369], [0.959, 12.726, 24.369], [0.272, 10.716, 24.369], [-0.414, 8.706, 24.369], [3.247, 13.061, 24.369], [-0.643, 14.401, 24.369], [-1.329, 12.391, 24.369], [-2.015, 10.381, 24.369], [1.645, 14.736, 24.369], [-2.244, 16.076, 24.369], [-2.93, 14.066, 24.369], [-3.617, 12.056, 24.369], [-4.303, 10.046, 24.369], [-4.532, 15.741, 24.369], [-5.218, 13.731, 24.369], [-5.905, 11.721, 24.369], [2.255, 12.28, 26.154], [1.569, 10.27, 26.154], [0.882, 8.26, 26.154], [4.543, 12.614, 26.154], [0.654, 13.954, 26.154], [-0.033, 11.944, 26.154], [-0.719, 9.935, 26.154], [-1.405, 7.925, 26.154], [-0.948, 15.629, 26.154], [-1.634, 13.619, 26.154], [-2.32, 11.61, 26.154], [-3.007, 9.6, 26.154], [-2.549, 17.304, 26.154], [-3.236, 15.294, 26.154], [-3.922, 13.284, 26.154], [-4.608, 11.275, 26.154], [3.857, 10.605, 26.154], [3.17, 8.595, 26.154], [-6.21, 12.949, 26.154]]}, "structure_relaxed_by_DFT": {"cell_angstrom": [[4.347, 6.364, 0.0], [-8.694, 6.364, 0.0], [0.0, 0.0, 31.654]], "elements": ["F", "F", "F", "F", "F", "F", "Y", "Y", "Y", "Y", "Y", "Y", "F", "F", "F", "F", "F", "F", "F", "F", "F", "F", "F", "F", "F", "F", "F", "F", "F", "F", "Y", "Y", "Y", "Y", "Y", "Y", "F", "F", "F", "F", "F", "F", "F", "F", "F", "F", "F", "F", "F", "F", "F", "F", "F", "F", "Y", "Y", "Y", "Y", "Y", "Y", "F", "F", "F", "F", "F", "F", "F", "F", "F", "F", "F", "F", "F", "F", "F", "F", "F", "F", "Y", "Y", "Y", "Y", "Y", "Y", "F", "F", "F", "F", "F", "F", "F", "F", "F", "F", "F", "F", "Be", "Be", "Be", "Be", "Be", "Be", "Be", "Be", "Be", "Be", "Be", "Be", "Be", "Be", "Be", "Be", "Be", "Be", "Be", "Be", "Be", "Be", "Be", "Be", "Be", "Be", "Be", "Be", "Be", "Be", "Be", "Be", "Be", "Be", "Be", "Be", "Be", "Be", "Be", "Be", "Be", "Be", "Be", "Be", "Be", "Be", "Be", "Be", "Be", "Be", "Be", "Be", "Be", "Be", "Be", "Be", "Be", "Be", "Be", "Be", "Be", "Be", "Be", "Be", "Be", "Be", "Be", "Be", "Be", "Be", "Be", "Be", "Be", "Be", "Be", "Be"], "positions_angstrom": [[-0.607, 7.376, 5.5], [-4.954, 7.376, 5.5], [-0.607, 1.011, 5.5], [-1.57, 10.558, 5.5], [2.777, 4.194, 5.5], [-1.57, 4.194, 5.5], [-4.697, 5.563, 6.757], [-4.697, 11.927, 6.757], [-0.35, 5.563, 6.757], [-1.827, 8.745, 6.757], [-6.174, 8.745, 6.757], [-1.827, 2.38, 6.757], [-3.895, 9.683, 6.714], [0.452, 3.318, 6.714], [-3.895, 3.318, 6.714], [-2.629, 6.5, 6.714], [-6.976, 6.5, 6.714], [1.718, 6.5, 6.714], [-1.617, 10.6, 8.074], [2.73, 4.236, 8.074], [-1.617, 4.236, 8.074], [-0.559, 7.418, 8.074], [-4.906, 7.418, 8.074], [-0.559, 1.054, 8.074], [-2.703, 8.503, 8.891], [-7.05, 8.503, 8.891], [-2.703, 2.139, 8.891], [-3.82, 11.685, 8.892], [0.527, 5.321, 8.892], [-3.82, 5.321, 8.892], [-4.066, 7.196, 10.19], [0.281, 0.831, 10.19], [0.281, 7.196, 10.19], [-2.457, 10.378, 10.19], [1.89, 4.013, 10.19], [-2.456, 4.013, 10.19], [-0.378, 9.407, 10.198], [-4.725, 9.407, 10.198], [-0.378, 3.042, 10.198], [-6.144, 6.225, 10.198], [2.55, 6.225, 10.198], [-1.797, 6.225, 10.198], [-3.833, 11.672, 11.468], [0.514, 5.308, 11.468], [-3.833, 5.308, 11.468], [-2.687, 8.49, 11.468], [-7.034, 8.49, 11.468], [-2.687, 2.126, 11.468], [-0.5, 7.418, 12.349], [-4.855, 7.417, 12.335], [-0.501, 1.048, 12.346], [-1.669, 10.595, 12.349], [2.696, 4.241, 12.338], [-1.665, 4.241, 12.342], [-4.621, 5.526, 13.604], [-4.606, 11.888, 13.62], [-0.263, 5.524, 13.618], [-1.89, 8.699, 13.626], [-6.231, 8.711, 13.59], [-1.894, 2.345, 13.6], [-3.955, 9.68, 13.62], [0.387, 3.321, 13.589], [-3.975, 3.314, 13.604], [-2.544, 6.504, 13.593], [-6.885, 6.488, 13.621], [1.806, 6.488, 13.61], [-1.644, 10.58, 14.929], [2.724, 4.22, 14.906], [-1.611, 4.214, 14.912], [-0.533, 7.38, 14.93], [-4.853, 7.423, 14.907], [-0.536, 1.031, 14.916], [-2.699, 8.477, 15.796], [-7.069, 8.49, 15.666], [-2.732, 2.119, 15.692], [-3.816, 11.666, 15.805], [0.574, 5.304, 15.782], [-3.754, 5.315, 15.676], [-4.07, 7.14, 17.044], [0.292, 0.859, 17.036], [0.334, 7.166, 17.066], [-2.427, 10.363, 17.065], [1.932, 3.953, 17.028], [-2.455, 3.988, 17.038], [-0.434, 9.331, 17.072], [-4.662, 9.455, 17.115], [-0.36, 3.055, 17.058], [-6.1, 6.185, 16.986], [2.609, 6.164, 17.126], [-1.727, 6.207, 17.123], [-3.689, 11.8, 18.405], [0.542, 5.216, 18.358], [-3.887, 5.253, 18.125], [-2.692, 8.448, 18.367], [-6.924, 8.434, 18.11], [-2.618, 2.112, 18.152], [2.578, 11.066, 20.717], [1.896, 9.072, 20.656], [1.21, 7.014, 20.777], [4.858, 11.414, 20.037], [1.002, 12.784, 20.759], [0.296, 10.706, 20.703], [-0.391, 8.705, 20.688], [3.253, 13.069, 20.69], [-0.622, 14.389, 20.722], [-1.315, 12.411, 20.688], [-1.978, 10.354, 20.753], [1.66, 14.764, 20.037], [-2.222, 16.093, 20.705], [-2.916, 14.006, 20.737], [-3.614, 12.007, 20.094], [-4.294, 10.035, 20.759], [-4.504, 15.771, 20.722], [-5.186, 13.714, 20.723], [-5.913, 11.736, 20.683], [2.19, 12.306, 22.54], [1.496, 10.3, 22.553], [0.793, 8.286, 22.513], [4.443, 12.649, 22.54], [0.55, 13.988, 22.58], [-0.118, 11.974, 22.496], [-0.802, 9.963, 22.556], [-1.522, 7.962, 22.476], [-1.022, 15.654, 22.525], [-1.706, 13.64, 22.556], [-2.438, 11.649, 22.472], [-3.097, 9.637, 22.557], [-2.667, 17.34, 22.499], [-3.319, 15.311, 22.516], [-4.016, 13.315, 22.583], [-4.718, 11.304, 22.506], [3.762, 10.63, 22.567], [3.096, 8.62, 22.504], [-6.278, 12.967, 22.556], [2.547, 11.057, 24.355], [1.861, 9.047, 24.355], [1.175, 7.038, 24.355], [4.835, 11.392, 24.355], [0.946, 12.732, 24.355], [0.259, 10.722, 24.355], [-0.427, 8.712, 24.355], [3.234, 13.067, 24.355], [-0.656, 14.407, 24.355], [-1.342, 12.397, 24.355], [-2.028, 10.387, 24.355], [1.632, 14.742, 24.355], [-2.257, 16.082, 24.355], [-2.944, 14.072, 24.355], [-3.63, 12.062, 24.355], [-4.316, 10.052, 24.355], [-4.545, 15.747, 24.355], [-5.231, 13.737, 24.355], [-5.918, 11.727, 24.355], [2.242, 12.285, 26.14], [1.556, 10.276, 26.14], [0.87, 8.266, 26.14], [4.53, 12.62, 26.14], [0.641, 13.96, 26.14], [-0.046, 11.95, 26.14], [-0.732, 9.94, 26.14], [-1.418, 7.931, 26.14], [-0.961, 15.635, 26.14], [-1.647, 13.625, 26.14], [-2.333, 11.615, 26.14], [-3.02, 9.606, 26.14], [-2.562, 17.31, 26.14], [-3.249, 15.3, 26.14], [-3.935, 13.29, 26.14], [-4.621, 11.28, 26.14], [3.844, 10.61, 26.14], [3.157, 8.601, 26.14], [-6.223, 12.955, 26.14]]}, "run_times": ["search of a film's placings with PET-MAD (172 atoms): 192 s on 16 vCPUs (AMD EPYC).", "r²SCAN+rVV10 relaxation of a slab, 5 runs (76 to 172 atoms): 48 to 341 s each on 16 vCPUs (AMD EPYC).", "r²SCAN+rVV10 levels of a slab (172 atoms): 77 s on 16 vCPUs (AMD EPYC)."]}